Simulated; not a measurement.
{"formula": "V4Mo3Rh", "space_group": "Pmmm", "property": "Bader charges", "method": {"name": "r²SCAN, with Bader's analysis of the density", "program": "our DFT code", "known_error": "In our tests on over 100 crystals, our DFT code's and VASP's mean charges of an element differed by 0.01 e in the median, and by about 0.3 e at most, in perchlorates, where our DFT code's match a calculation with all the electrons."}, "notes": ["Sites are numbered by element in the order of the structure's list, and are given only where an element's atoms differ by 0.05 e or more.", "A Bader charge is not an oxidation state: in a salt it's usually smaller, and in an alloy it also counts how the atoms share the space.", "Our own script averages the atoms' charges, and gives any maximum of the density on a bond between two like atoms of a non-metal or metalloid to those atoms.", "Electrons between the atoms, as in an electride, count as an atom's unless the density has a maximum there."], "values": {"mean_charges_e": {"V": 0.78, "Mo": -0.59, "Rh": -1.35}, "charges_of_unlike_sites_e": {"V1": 0.69, "V2": 0.88, "V3": 0.77, "Mo1": -0.69, "Mo2": -0.54}, "mean_basin_volumes_Å3": {"V": 10.4, "Mo": 17.5, "Rh": 18.7}}, "structure": {"cell": {"a": 3.037, "b": 4.321, "c": 8.586}, "sites": [["V", "1a", 0, 0, 0], ["V", "1c", 0, 0, 0.5], ["V", "2r", 0, 0.5, 0.2476], ["Mo", "1f", 0.5, 0.5, 0], ["Mo", "2s", 0.5, 0, 0.2557], ["Rh", "1h", 0.5, 0.5, 0.5]], "relaxed_in": "r²SCAN", "starting_structure": "a calculated one from the Alexandria database"}, "ground_state": {"method": "r²SCAN", "program": "our DFT code", "energy_above_hull_meV_per_atom": 14, "magnetic_order": "none"}, "run_times": {"this_property": ["Our DFT code, r²SCAN single point with Bader charges (8 atoms, 800 k-points): 43 s on 4 vCPUs (AMD EPYC)."]}}